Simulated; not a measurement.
{"formula": "Cs2TlCl5", "space_group": "Pnma", "property": "electronic permittivity and Born charges", "method": {"name": "HSE06 perturbation theory, with the ions held, on the structure from r²SCAN+rVV10", "program": "dft", "known_error": "In our tests of HSE06 on 19 crystals without moments, the electronic permittivity was typically 2% from the measured one, and at worst 35% too low."}, "notes": ["The indices and the reflectance, at normal incidence, hold well below the gap and above the vibrations, and the polarisability is by Clausius and Mossotti's relation. A single permittivity is a mean over directions, and the single index and the reflectance follow from the mean electronic permittivity. The principal indices are listed lowest first, and the birefringence is their spread.", "Tensors have x along a and y in the plane of a and b, and a Born tensor is that of the atom at its site's listed position, with a row for each direction of the field. An element's sites are numbered in the structure's order.", "The structure's stability wasn't tested in HSE06.", "The values leave out spin–orbit coupling.", "The remaining notes are on the crystal's structure and ground state.", "The gap of a halide in r²SCAN+rVV10 is typically 25 to 35% too narrow, by our tests."], "caution": "Some of these results are doubtful; see the notes after them.", "structure": {"cell": {"a": 9.239, "b": 7.426, "c": 14.923}, "sites": [["Cs", "4c", 0.0319, 0.25, 0.2026], ["Cs", "4c", 0.3245, 0.25, 0.9211], ["Tl", "4c", 0.3107, 0.25, 0.5706], ["Cl", "4a", 0, 0, 0], ["Cl", "4c", 0.1978, 0.25, 0.4144], ["Cl", "4c", 0.4777, 0.25, 0.7033], ["Cl", "8d", 0.1537, 0.5096, 0.6246]], "relaxed_in": "r²SCAN+rVV10", "starting_structure": "a measured one from the Crystallography Open Database"}, "values": {"electronic_permittivity": 3.08, "refractive_index": 1.75, "principal_refractive_indices": [1.745, 1.748, 1.769], "birefringence": 0.024, "reflectance_below_the_gap": 0.075, "electronic_polarisability_Å3_per_formula_unit": 25.0, "electronic_permittivity_tensor": [[3.06, 0, 0], [0, 3.13, 0], [0, 0, 3.05]], "born_charges_e": [{"site": "Cs1", "mean": 1.37, "tensor": [[1.17, 0, -0.07], [0, 1.4, 0], [-0.01, 0, 1.53]]}, {"site": "Cs2", "mean": 1.33, "tensor": [[1.43, 0, -0.11], [0, 1.29, 0], [-0.14, 0, 1.26]]}, {"site": "Tl", "mean": 3.43, "tensor": [[3.43, 0, -0.15], [0, 3.73, 0], [-0.23, 0, 3.12]]}, {"site": "Cl1", "mean": -1.44, "tensor": [[-1.47, 0.71, -0.42], [0.85, -1.8, 0.45], [-0.49, 0.41, -1.05]]}, {"site": "Cl2", "mean": -1.18, "tensor": [[-1.08, 0, -0.47], [0, -0.95, 0], [-0.22, 0, -1.51]]}, {"site": "Cl3", "mean": -1.09, "tensor": [[-1.0, 0, -0.19], [0, -0.9, 0], [-0.25, 0, -1.37]]}, {"site": "Cl4", "mean": -1.21, "tensor": [[-1.24, 0.34, 0.25], [0.3, -1.38, -0.26], [0.22, -0.21, -0.99]]}]}, "ground_state": {"method": "r²SCAN+rVV10", "program": "dft", "energy_above_hull_meV_per_atom": 0, "magnetic_order": "none"}, "notes_on_the_results": {"notes": ["Those differ slightly, which adds to the error of any difference between the runs, and can by itself fail a check.", "The field's k-mesh was a little too coarse. So HSE06's response is corrected by two thirds of the change that r²SCAN shows from that mesh to a converged one, since HSE06's electronic permittivity changed by about that share in our tests. Uncorrected, the mean electronic permittivity is 3.04."]}, "run_times": {"this_property": ["HSE06 single point (32 atoms, 4 k-points): 31 s on 16 vCPUs (Intel Xeon).", "HSE06 DFPT permittivity and Born charges with their ground state (32 atoms, 4 k-points): 19 min on 32 vCPUs (Intel Xeon).", "r²SCAN DFPT permittivity and Born charges with their ground state (32 atoms, 4 k-points): 2.1 min on 16 vCPUs (AMD EPYC).", "r²SCAN DFPT permittivity and Born charges with their ground state (32 atoms, 18 k-points, further k-points of its own for the field's response): 37 s on 16 vCPUs (AMD EPYC).", "Together these used 11 vCPU-hours."]}}